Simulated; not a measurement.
{"formula": "Pd6PtCu2", "space_group": "P4_2/mnm", "property": "Bader charges", "method": {"name": "r²SCAN, with Bader's analysis of the density", "program": "our DFT code", "known_error": "In our tests on over 100 crystals, our DFT code's and VASP's mean charges of an element differed by 0.01 e in the median, and by about 0.3 e at most, in perchlorates, where our DFT code's match a calculation with all the electrons."}, "notes": ["A Bader charge is not an oxidation state: in a salt it's usually smaller, and in an alloy it also counts how the atoms share the space.", "Our own script averages the atoms' charges, and gives any maximum of the density on a bond between two like atoms of a non-metal or metalloid to those atoms.", "Electrons between the atoms, as in an electride, count as an atom's unless the density has a maximum there.", "The values leave out spin–orbit coupling.", "The remaining notes are on the crystal's structure and ground state.", "The magnetic orders were compared without spin–orbit coupling, which is strong on Pt, and can change which is lowest."], "caution": "The crystal's structure or ground state is in some doubt; see the notes after the results.", "structure": {"cell": {"a": 8.193, "c": 3.836}, "sites": [["Pd", "4f", 0.3347, 0.3347, 0], ["Pd", "8i", 0.0002, 0.3302, 0], ["Pt", "2a", 0, 0, 0], ["Cu", "4g", 0.3334, 0.6666, 0]], "relaxed_in": "r²SCAN", "starting_structure": "a calculated one from the Alexandria database"}, "values": {"mean_charges_e": {"Pd": -0.06, "Pt": -0.31, "Cu": 0.33}, "mean_basin_volumes_Å3": {"Pd": 15.0, "Pt": 17.0, "Cu": 11.0}}, "ground_state": {"method": "r²SCAN", "program": "our DFT code", "energy_above_hull_meV_per_atom": 18, "magnetic_order": "ferromagnetic"}, "notes_on_the_results": {"notes": ["The remaining notes are on the crystal's structure and ground state.", "DFT often gives a metal weak moments that the real one lacks, so this one's may not be real."]}, "run_times": {"this_property": ["Our DFT code, r²SCAN single point with Bader charges (18 atoms, 350 k-points, spin-polarised): 65 s on 16 vCPUs (Intel Xeon)."]}}